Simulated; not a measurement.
{"formula": "WPt5Cu4", "space_group": "P4/mmm", "property": "relaxed structure and formation energy", "method": {"name": "r²SCAN", "program": "our DFT code", "known_error": "On alloys and other crystals with few anions or none in our tests, it missed measured formation enthalpies by 0.05 eV per atom and volumes by 1.5% on average. Its competing phases and elements may have used any of our builds. Put on one zero, their energies agreed within 0.13 meV per atom in nine of ten, but about one magnetic run in fifty ended in another state."}, "notes": ["A learned potential took the relaxation's first steps, and DFT finished it. No distortion of lower symmetry was looked for, except any that an order of spins or orbitals brings, so the crystal may be unstable against one.", "The values with spin–orbit coupling rest on a further run, with no atom moved. All the others leave it out. In our tests on six compounds, our DFT code and VASP differed by 0.01 eV per atom on average in the coupling's effect on the formation energy.", "The hull is built from a list of measured and predicted phases of these elements, in the same method. Most of those were relaxed by a learned potential and then loosely by DFT, which in a few left the potential's cell as it was.", "In our tests the cohesive energies of 22 transition metals missed by 0.4 eV per atom on average, and a compound carries its elements' errors in proportion.", "The states at the Fermi level are averaged over about 0.1 eV.", "A label such as Pt1 counts that element's sites, in the structure's order.", "The formation energy is relative to bcc W, fcc Pt and fcc Cu.", "Our list of phases has no other structure of this formula, so none was compared."], "structure": {"cell": {"a": 2.774, "c": 17.969}, "sites": [["W", "1a", 0, 0, 0], ["Pt", "1d", 0.5, 0.5, 0.5], ["Pt", "2h", 0.5, 0.5, 0.1062], ["Pt", "2h", 0.5, 0.5, 0.3047], ["Cu", "2g", 0, 0, 0.2087], ["Cu", "2g", 0, 0, 0.4025]], "relaxed_in": "r²SCAN", "before_relaxation": {"source": "a calculated one from the Alexandria database", "space_group": "P4/mmm", "cell": {"a": 2.799, "c": 18.233}, "sites": [["W", "1a", 0, 0, 0], ["Pt", "1d", 0.5, 0.5, 0.5], ["Pt", "2h", 0.5, 0.5, 0.1047], ["Pt", "2h", 0.5, 0.5, 0.3038], ["Cu", "2g", 0, 0, 0.2074], ["Cu", "2g", 0, 0, 0.402]]}}, "values": {"formation_energy_eV_per_atom": -0.199, "energy_above_hull_meV_per_atom": 32, "cohesive_energy_eV_per_atom": 5.39, "band_gap_eV": 0.0, "states_at_fermi_level_per_eV_per_atom": 0.59, "unenhanced_sommerfeld_coefficient_mJ_per_K2_per_mol_of_atoms": 1.39, "density_g_per_cm3": 16.97, "volume_Å3_per_atom": 13.83, "magnetic_order": "none", "formation_energy_with_spin_orbit_eV_per_atom": -0.183, "band_gap_with_spin_orbit_eV": 0.0, "states_at_fermi_level_with_spin_orbit_per_eV_per_atom": 0.63, "dimensions_of_bonding": 3, "is_polar": false, "nearest_neighbours_Å": {"Pt–Cu": 2.61, "W–Pt": 2.74}, "neighbours": {"W": "8 Pt at 2.74 Å and 4 W at 2.77 Å [cuboctahedron]", "Pt1": "8 Cu at 2.63 Å and 4 Pt at 2.77 Å [cuboctahedron]", "Pt2": "4 Cu at 2.69 Å, 4 W at 2.74 Å and 4 Pt at 2.77 Å [cuboctahedron]", "Pt3": "8 Cu (4 at 2.61 and 4 at 2.63 Å) and 4 Pt at 2.77 Å [cuboctahedron]", "Cu1": "8 Pt (4 at 2.61 and 4 at 2.69 Å) and 4 Cu at 2.77 Å [cuboctahedron]", "Cu2": "8 Pt at 2.63 Å and 4 Cu at 2.77 Å [cuboctahedron]"}, "shortest_distances_of_other_pairs_Å": {"W–Cu": 3.75}, "lowest_mixture_of_other_formulas": [{"formula": "PtCu3", "space_group": "Pm-3m", "share_of_atoms": 0.473, "formation_energy_eV_per_atom": -0.158, "structure_is_from": "the Materials Project"}, {"formula": "WPt6Cu", "space_group": "P4/mmm", "share_of_atoms": 0.364, "formation_energy_eV_per_atom": -0.273, "structure_is_by_analogy": true}, {"formula": "WPt2", "space_group": "Immm", "share_of_atoms": 0.164, "formation_energy_eV_per_atom": -0.348, "structure_is_from": "the Materials Project"}], "energy_above_that_mixture_meV_per_atom": 32}, "notes_on_the_results": {"notes": ["No lower state came from starting with parallel spins."]}, "run_times": {"relaxation_and_ground_state": ["The learned potential PET-MAD, first guess at the structure, which DFT may not use (10 atoms): 12 s on 4 vCPUs (Intel Xeon).", "Our DFT code, r²SCAN single point, 5 runs (10 atoms): from 12 s (242 k-points, light settings) to 36 s (676 k-points) on 4 vCPUs (Intel Xeon), summing to 2.1 min.", "Our DFT code, r²SCAN relaxation (10 atoms, 507 k-points, 6 steps): 16 s on 16 vCPUs (Intel Xeon).", "Our DFT code, r²SCAN single point with band energies (10 atoms, 392 k-points, bands at 198 k-points): 14 s on 16 vCPUs (Intel Xeon).", "Our DFT code, r²SCAN single point with density of states (10 atoms, 162 k-points, 1,296-point k-mesh for the density of states): 23 s on 4 vCPUs (Intel Xeon).", "Our DFT code, r²SCAN+SOC single point with density of states (10 atoms, 162 k-points, 1,296-point k-mesh for the density of states): 54 s on 16 vCPUs (Intel Xeon).", "Together these used 33 vCPU-minutes."]}}